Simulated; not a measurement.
{"formula": "Ag2SnGeS4", "space_group": "Pmn2_1", "property": "self-trapping of a carrier as a small polaron", "of": {"carrier": "hole"}, "method": {"name": "r²SCAN supercell at one k-point, searched from several distortions in PBEsol, with the carrier's self-interaction avoided by taking its energy from an orbital of the distorted, neutral cell and its forces from a run with a twentieth of it", "program": "VASP 6.6.1, with our DFT code for the permittivities", "known_error": "In 34 cases in oxides and halides, of which only three were free holes, it agreed with measurement on whether a carrier traps itself."}, "notes": ["A starting distortion around a single atom was calculated for S, Ag and Sn, and for no other element.", "Only a few of the crystal's bonds and sites were distorted, so a trap elsewhere isn't ruled out.", "The values leave out spin–orbit coupling.", "The remaining notes are on the crystal's structure and ground state.", "r²SCAN puts Cu's and Ag's filled d levels too high, so such a compound's gap is typically 0.6 to 1.1 eV too narrow, and can close."], "structure": {"cell": {"a": 9.177, "b": 6.549, "c": 6.229}, "sites": [["Ag", "4b", 0.2464, 0.2007, 0], ["Sn", "2a", 0, 0.7357, 0.0324], ["Ge", "2a", 0, 0.3385, 0.4964], ["S", "2a", 0, 0.347, 0.1324], ["S", "2a", 0, 0.663, 0.6123], ["S", "4b", 0.2037, 0.1863, 0.5945]], "relaxed_in": "r²SCAN", "starting_structure": "a calculated one from the Alexandria database"}, "values": {"trapping_energy_eV": 0.0}, "ground_state": {"method": "r²SCAN", "program": "our DFT code", "energy_above_hull_meV_per_atom": 11, "magnetic_order": "none"}, "notes_on_the_results": {"notes": ["The supercell has 64 atoms, and its images lie 12.5 Å apart. In that cell, at one mean-value k-point, away from Γ, VASP relaxed seven starting distortions with PBEsol, in which none bound the hole, and then the likeliest of them with r²SCAN. In r²SCAN, at that k-point, the undistorted cell's highest filled orbital is 52% on S, 33% on Ag and 12% on Sn, counting only what lies within spheres about the atoms.", "No self-trapped hole was found. From the likeliest starting structure it spread too far to count as localised in both functionals, even when the forces that it exerts on the atoms were artificially increased. So the trapping energy is given as 0. A large polaron, wider than the cell, isn't ruled out."]}, "run_times": {"this_property": ["Our DFT code, r²SCAN single point (16 atoms, 24 k-points): 12 s on 4 vCPUs (AMD EPYC).", "Our DFT code, r²SCAN DFPT Γ-point phonons, permittivity and Born charges with their ground state (16 atoms, 36 k-points, 567-point k-mesh for the density and further k-points of its own for the field's response): 5.6 min on 16 vCPUs (AMD EPYC).", "pydefect, finite-size charge corrections, 2 runs: 3 s each on 4 vCPUs (AMD EPYC)."]}}